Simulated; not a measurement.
{"film": "amorphous Ga–Zn oxide (Ga:Zn = 5:1)", "defect": "one H in an oxygen vacancy", "method": "Plane-wave PAW DFT in VASP 6.6.1, with the potentials In_d, Ga_d_GW, Zn, O and H, at 450 eV, in a periodic amorphous cell of about 72 metal atoms, made self-consistent at the one k-point (¼, ¼, ¼). Each run begins with a rough one in PBEsol, which in a charged cell gives a BRMIX warning, as it starts from neutral atoms. Every run is a single point at a structure that r²SCAN relaxed in our DFT code, in a cell that a learned potential had quenched. A defect's structure is a minimum from a search about one site. It needn't be the lowest there, nor its charge the stable one. The cell has one defect for about 100 O, and a uniform background cancels any charge. Its O are matched to the perfect film's by the least movement, which also names any vacant site, and a distance from the defect is from the nearest of that site and its H. r²SCAN and LAK are meta-GGAs, and HSE06 is a screened hybrid. A hyperfine coupling, as ESR or ENDOR sees it, is between the cell's one unpaired electron and a nucleus, with the atoms at rest, scalar relativity and no spin–orbit coupling. It has an isotropic (Fermi contact) part and a dipolar one, and its principal values include both. The core's polarisation is included for O, and left out for the metals. The nuclear g-factors are 5.586 for ¹H, −0.758 for ¹⁷O, 1.231 for ¹¹⁵In, 1.344 for ⁶⁹Ga and 0.350 for ⁶⁷Zn, from PySCF's table. An atom's spin is that within its own sphere, so the atoms' spins add up to less than one, and H's small sphere holds only about 37% of a neutral H atom's. The spread is the share of the atoms over which the spin lies, by the participation ratio of their spins' sizes. The pattern's standard deviation is that in field of all the ESR lines together, resolved splittings included, from the couplings of all the cell's In, Ga and H, taken as those isotopes, over all directions, at a g of 2 and in a much greater field. It isn't one line's width, and where one nucleus gives most of it, ESR may see separate lines. In, Ga and Zn count as bonded to O within 2.65, 2.35 and 2.5 Å, and to H within 2.45, 2.2 and 2.25, and H to O within 1.3. Sites with no such form, which can be most of them, give no value. Two sites that lead to one form count once, and a quantity is over those that have it in all its methods.", "film's_making": "The film is modelled by 8 cubic, periodic and stoichiometric cells of 174 atoms, with no surface and no hydrogen of their own. A learned potential cooled each from a melt, at 10 K/ps from 1,900 to 700 K, at no pressure. r²SCAN relaxed the cells to zero pressure, though a cube keeps a shear stress of about 1 GPa, and aged them: it put a vacancy (neutral, and +2) or a proton at each O, or a hydride beside each metal atom, relaxed, undid that and relaxed again, and kept any form that was over 0.04 eV lower with no O–O or metal–metal bond. A wider search can still find lower ones. A sputtered or ALD film isn't made so, and its structure may differ.", "known_errors": "Such a form is almost never the stable one, and many sites have none. Of about 2,100, 99% lay over the mean of the two neighbouring charges in HSE06, and a neutral H atom by 1.7 to 3.2 eV. In eight small radicals in r²SCAN, each element's largest principal values were on average within 3% of those of PySCF with all electrons. In another, whose spin lies in a p orbital of O, r²SCAN's isotropic part there was 50% too large, and HSE06's 4%. At a Zn with spin in its d shell, the core's term that is left out can exceed the isotropic coupling. In six defects' cells in r²SCAN, four k-points moved the largest isotropic coupling by at most 3%, though in three the gap closed, so a larger cell, which wasn't tried, might not hold the electron so. LAK's and HSE06's values are at r²SCAN's structure, and would differ at their own. No second code has repeated a film.", "lab_check": "Against the largest principal values at ten nuclei, of interstitial Zn in ZnSe, H in CaF₂, muonium in MgO and the radicals ZnH, GaO and InO, HSE06's median miss was 5%, with eight within 30%, which passes our bars of 15% and three quarters. r²SCAN's was 5%, and LAK's 6%. But the only Ga and In among them, in GaO and InO, were 46 and 68% too small in HSE06, 30 and 44% in r²SCAN, and 10 and 12% in LAK. We found no measured coupling of a vacancy, or in a film.", "summary_of": "Hyperfine couplings", "density_g/cm³": 5.2, "cells": 8, "the standard deviation of the whole ESR pattern at charge 0 (with one electron trapped on metals), in mT": {"values": 32, "how_many_of_those_are_of_a_form_that": {"is shallow in r²SCAN, and may ionise in a larger cell": 7, "lies over another that a wider search found at its site": 9, "relaxes to another structure in HSE06": 2}, "mean": {"r²SCAN": 96.3, "LAK": 99.5, "HSE06": 98.8}, "standard_deviation": {"r²SCAN": 41.0, "LAK": 44.7, "HSE06": 43.4}, "least": {"r²SCAN": 43.8, "LAK": 43.5, "HSE06": 44.5}, "most": {"r²SCAN": 191.3, "LAK": 201.2, "HSE06": 195.3}}, "¹H's isotropic coupling at an H that isn't a hydroxyl's at charge 0 (with one electron trapped on metals), in MHz": {"values": 32, "how_many_of_those_are_of_a_form_that": {"is shallow in r²SCAN, and may ionise in a larger cell": 7, "lies over another that a wider search found at its site": 9, "relaxes to another structure in HSE06": 2}, "mean": {"r²SCAN": 96, "LAK": 89, "HSE06": 88}, "standard_deviation": {"r²SCAN": 85, "LAK": 80, "HSE06": 81}, "least": {"r²SCAN": -1, "LAK": -2, "HSE06": -1}, "mean_by_the_atom's_neighbours,_or_for_a_hydroxyl's_H_by_its_O's": {"Ga (5 values)": {"r²SCAN": 28, "LAK": 27, "HSE06": 24}, "Ga2 (16 values)": {"r²SCAN": 101, "LAK": 92, "HSE06": 92}, "GaZn (8 values)": {"r²SCAN": 106, "LAK": 101, "HSE06": 98}}}, "⁶⁹Ga's isotropic coupling at the metal with the most spin at charge 0 (with one electron trapped on metals), in MHz": {"values": 32, "how_many_of_those_are_of_a_form_that": {"is shallow in r²SCAN, and may ionise in a larger cell": 7, "lies over another that a wider search found at its site": 9, "relaxes to another structure in HSE06": 2}, "mean": {"r²SCAN": 2310, "LAK": 2401, "HSE06": 2376}, "standard_deviation": {"r²SCAN": 1084, "LAK": 1171, "HSE06": 1145}, "least": {"r²SCAN": 959, "LAK": 958, "HSE06": 972}, "most": {"r²SCAN": 4788, "LAK": 5034, "HSE06": 4889}, "mean_by_the_atom's_neighbours,_or_for_a_hydroxyl's_H_by_its_O's": {"3 O (22 values)": {"r²SCAN": 2340, "LAK": 2441, "HSE06": 2409}, "3 O and 1 H (6 values)": {"r²SCAN": 2117, "LAK": 2184, "HSE06": 2181}}}}